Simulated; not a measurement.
{"formula": "Pd2ZrAl", "space_group": "Fm-3m", "property": "relaxed structure and ground state", "method": {"name": "PBE0", "program": "dft", "in_general": "The crystal is relaxed with density functional theory in a plane-wave PAW code, using PBE0, a hybrid functional with a quarter of exact exchange, with spin. DFT starts from a learned potential's guess (PET-MAD or PET-OMat) where that lies near the starting structure, and from the starting structure too where the guess goes far. A few collinear magnetic orders are tried wherever a moment survives, and the relaxation keeps the starting symmetry unless such an order lowers it. All this is at 0 K, for perfectly ordered crystals, without zero-point energy, spin–orbit coupling, a Hubbard U or long-range dispersion forces. Here r²SCAN relaxes each crystal first and searches its magnetic orders. PBE0 then relaxes it again on a coarser k-mesh, and its energy is corrected to the usual mesh by the change that r²SCAN shows between the two. In HSE06, where we tested it, that leaves an error of about 2 meV per atom in an insulator, and up to 20 in a metal. Where both functionals give a crystal no moments and a gap of over 0.15 eV, and r²SCAN shows that the coarser mesh displaces its structure, that is corrected in the same way."}, "notes": ["PBE0 began from r²SCAN's result, and ran on a coarser k-mesh. Its energy is corrected to the usual mesh by the change that r²SCAN shows between the two, which in a metal leaves it uncertain by 5 to 20 meV per atom."], "structure": {"cell": {"a": 6.419}, "sites": [["Pd", "8c", 0.25, 0.25, 0.25], ["Zr", "4a", 0, 0, 0], ["Al", "4b", 0.5, 0.5, 0.5]], "relaxed_in": "PBE0", "starting_structure": "a calculated one from the Materials Project", "before_relaxation": {"space_group": "Fm-3m", "cell": {"a": 6.425}, "sites": [["Pd", "8c", 0.25, 0.25, 0.25], ["Zr", "4a", 0, 0, 0], ["Al", "4b", 0.5, 0.5, 0.5]]}}, "values": {"volume_Å3_per_atom": 16.53, "density_g_per_cm3": 8.31, "formation_energy_eV_per_atom": -0.952, "band_gap_eV": 0.0, "magnetic_order": "none"}, "notes_on_the_results": {"notes": ["Relaxed Pd₂ZrAl: space group Fm-3m, 4 atoms in the primitive cell, 16.53 Å³ per atom, 8.31 g/cm³", "Neighbours: Pd has 4 Al at 2.78 Å, 4 Zr at 2.78 Å and 6 Pd at 3.21 Å. Zr has 8 Pd at 2.78 Å and 6 Al at 3.21 Å. Al has 8 Pd at 2.78 Å and 6 Zr at 3.21 Å.", "Formation energy: −0.952 eV per atom, from fcc Pd (space group Fm-3m, ferromagnetic in the lowest state that our search found in PBE0, unlike the real metal), hcp Zr (space group P6_3/mmc) and fcc Al (space group Fm-3m).", "Magnetism: no moments. No lower state with moments came from a search in r²SCAN, or from a start with high spins in PBE0.", "r²SCAN had relaxed the crystal to 16.56 Å³ per atom.", "Band gap (PBE0): none, so it is a metal."]}, "run_times": {"this_calculation": ["r²SCAN single point, 9 runs: from 3 s (4 atoms, 7×7×7 k-mesh) to 21 s (4 atoms, 15×15×15 k-mesh) on 4 vCPUs, summing to 70 s.", "r²SCAN relaxation, 2 runs (4 atoms, 4 steps): 6 s (8×8×8 k-mesh) and 12 s (15×15×15 k-mesh) on 4 vCPUs (AMD EPYC).", "PBE0 single point, 3 runs (4 atoms, 7×7×7 k-mesh): from 22 s to 71 s (spin-polarised) on 16 vCPUs (AMD EPYC), summing to 2.0 min.", "PBE0 relaxation (4 atoms, 7×7×7 k-mesh, 4 steps): 38 s on 16 vCPUs (AMD EPYC).", "Together these used 49 vCPU-minutes."]}}